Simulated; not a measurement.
{"formula": "SrMg3Rh", "space_group": "Pm-3m", "property": "electric field gradients and quadrupole couplings", "method": {"name": "r²SCAN", "program": "dft", "known_error": "In our tests on 74 crystals, 83 quadrupole couplings of various elements lay typically 10% from the measured ones, and within 25% four times in five, though small ones can be far off."}, "notes": ["The gradients are for atoms at rest. Vzz is the tensor's principal value of largest size. A coupling is the size of eQVzz/h, for the isotope's tabulated quadrupole moment Q (Stone, IAEA, INDC(NDS)-0833, 2021)."], "structure": {"cell": {"a": 5.049}, "sites": [["Sr", "1a", 0, 0, 0], ["Mg", "3c", 0, 0.5, 0.5], ["Rh", "1b", 0.5, 0.5, 0.5]], "relaxed_in": "r²SCAN", "starting_structure": "a calculated one from the Alexandria database"}, "values": {"sites": {"Sr": {"Vzz_1e21_V_per_m2": 0.0}, "Mg": {"Vzz_1e21_V_per_m2": -3.22, "asymmetry": 0.0, "Vzz_axis": "along ⟨100⟩ (towards a neighbouring Rh)", "isotope": "25Mg", "quadrupole_coupling_size_MHz": 15.5, "highest_NQR_line_MHz": 4.65}, "Rh": {"Vzz_1e21_V_per_m2": 0.0}}}, "ground_state": {"method": "r²SCAN", "program": "dft", "energy_above_hull_meV_per_atom": 33, "magnetic_order": "none"}, "notes_on_the_results": {"notes": ["Among the atoms of Mg, Vzz lies along 3 different directions."]}, "run_times": {"this_property": ["r²SCAN single point with electric field gradients, 2 runs (5 atoms): 9 s (1,458 k-points) and 13 s (3,456 k-points) on 4 vCPUs (AMD EPYC)."]}}